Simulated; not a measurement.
{"formula": "CuAuSn", "space_group": "I4/mmm", "property": "orbital make-up of the electronic states", "method": {"name": "r²SCAN, with Löwdin's projections of the states", "program": "our DFT code", "known_error": "In our tests on 61 crystals, our DFT code and VASP agreed within 0.05 eV on a centre and 1 point on a share nine times in ten, but another choice of orbitals often changes a share by 10 to 60% of itself, and typically moves a centre by 0.1 eV, or by 0.3 for an early metal's d and 0.7 for a metal's p."}, "notes": ["Our DFT code projects the states on free atoms' orbitals, made orthogonal by Löwdin's method, and our own script averages over energy, so counts and shares are approximate.", "A shell's centre is the mean energy of the middle 80% of its filled states, over all its element's atoms, and its marks are the means around their 10% and 90% points. Its count includes its share of the bonds, so a formally empty shell has one too.", "Energies are from the Fermi level, and states are counted down to −12 eV, or −17 for Sn 5s and Sn 5p. A shell may have gaps between its marks, so its centre is a mean and needn't be a level. Weight in a distant band can pull a mark far out, and the centre too.", "Densities of states are of both spins, and are converged to about 5%, except beside narrow peaks and in dips. Those at the Fermi level are averaged over about 0.1 eV, so beside a steep edge they take in its tail.", "The rest of the states lies in shells that aren't named, such as most elements' outer s, or in no orbital, as between the atoms. Most metals' empty p shells aren't projected on, so their neighbours' counts and shares take in part of that weight.", "These states are calculated without spin–orbit coupling, which would split Au 5d and Sn 5p."], "structure": {"cell": {"a": 4.101, "c": 12.884}, "sites": [["Cu", "4c", 0, 0.5, 0], ["Au", "4e", 0, 0, 0.1312], ["Sn", "4e", 0, 0, 0.3448]], "relaxed_in": "r²SCAN", "starting_structure": "a calculated one from the Materials Project"}, "values": {"filled_shells": {"Cu 3d": {"electrons_per_atom": 9.8, "centre_eV": -2.98, "lower_mark_eV": -4.6, "upper_mark_eV": -2.2}, "Au 5d": {"electrons_per_atom": 9.6, "centre_eV": -5.26, "lower_mark_eV": -6.4, "upper_mark_eV": -3.1}, "Sn 5s": {"electrons_per_atom": 1.7, "centre_eV": -7.29, "lower_mark_eV": -10.0, "upper_mark_eV": -1.8}, "Sn 5p": {"electrons_per_atom": 2.8, "centre_eV": -3.63, "lower_mark_eV": -7.3, "upper_mark_eV": -0.6}}, "states_at_the_fermi_level_per_eV_per_atom": 0.29, "mean_states_per_eV_per_atom_in_ranges_from_the_fermi_level": {"−1.5 to 0 eV": 0.39, "−0.3 to 0 eV": 0.29, "0 to 0.3 eV": 0.28, "0 to 1.5 eV": 0.31}, "shares_at_the_fermi_level_percent": {"Sn 5p": 48, "Au 5d": 10, "Sn 5s": 9, "Cu 3d": 9, "the rest": 24}, "states_at_the_fermi_level_per_eV_per_atom_of_its_element": {"Cu 3d": 0.081, "Au 5d": 0.084, "Sn 5s": 0.082, "Sn 5p": 0.42}}, "ground_state": {"method": "r²SCAN", "program": "our DFT code", "energy_above_hull_meV_per_atom": 24, "magnetic_order": "none"}, "notes_on_the_results": {"notes": ["Within 1.5 eV of the Fermi level the density of states, per eV and atom and averaged over about 0.1 eV, is highest (0.52) at the lower end of that range. Within 1.5 eV of the Fermi level it is lowest (0.27) at the upper end of that range."]}, "run_times": {"this_property": ["Our DFT code, r²SCAN single point with density of states (6 atoms, 9×9×9 k-mesh, 17×17×17 k-mesh for the density of states): 9 s on 16 vCPUs (AMD EPYC)."]}}